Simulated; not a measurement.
{"formula": "BaCaCuF6", "space_group": "Imma", "property": "relaxed structure and formation energy", "method": {"name": "r²SCAN+U (U = 3 eV on Cu)", "program": "dft", "known_error": "On oxides, oxysalts and halides of mono- and divalent Cu in our tests, each left out of the fit of its elements' energies, it missed measured formation enthalpies by 0.02 eV per atom on average. Its competing phases and elements may have used any of our builds. Put on one zero, their energies agreed within 0.13 meV per atom in nine of ten, but about one magnetic run in fifty ended in another state."}, "notes": ["A learned potential took the relaxation's first steps, and DFT finished it. No distortion of lower symmetry was looked for, except any that an order of spins or orbitals brings, so the crystal may be unstable against one.", "The hull is built from a list of measured and predicted phases of these elements, in the same method. Most of those were relaxed by a learned potential and then loosely by DFT, which in a few left the potential's cell as it was.", "The energies of the metals with a U, and of O₂, F₂ and Cl₂, each have a shift that is fitted to measured formation enthalpies.", "A label such as F1 counts that element's sites, in the structure's order.", "The formation energy is relative to bcc Ba, fcc Ca, Cu's fitted energy and F₂'s fitted energy.", "Our list of phases has no other structure of this formula, so none was compared.", "In our tests on five chlorides and bromides, the gap in r²SCAN with a U was up to 1.5 eV too narrow. We have tested no fluoride, whose gap may be several eV too narrow.", "r²SCAN+U can choose the wrong magnetic order, or give one to a crystal that really has none."], "caution": "Some of these results are doubtful; see the notes after them.", "values": {"formation_energy_eV_per_atom": -3.404, "energy_above_hull_meV_per_atom": 64, "band_gap_eV": 2.95, "gap_is_direct": false, "least_direct_gap_eV": 2.99, "density_g_per_cm3": 4.47, "volume_Å3_per_atom": 14.65, "magnetic_order": "antiferromagnetic", "kind_of_order_is_decided_in_this_method": true, "net_moment_μB_per_formula_unit": 0.0, "dimensions_of_bonding": 3, "is_polar": false, "nearest_neighbours_Å": {"Cu–F": 1.94, "Ca–F": 2.26, "Ba–F": 2.69}, "neighbours": {"Ba": "9 F (4 at 2.69, 1 at 2.72 and 4 at 2.85 Å)", "Ca": "8 F (2 at 2.26, 2 at 2.29 and 4 at 2.54 Å)", "Cu": "6 F (4 at 1.94 and 2 at 2.15 Å) [CuF₆ octahedron, uneven bonds, angles 79 to 101°]", "F1": "2 Cu at 2.15 Å and 2 Ca at 2.26 Å", "F2": "2 Ca at 2.29 Å (104° apart) and 1 Ba at 2.72 Å", "F3": "1 Cu at 1.94 Å, 1 Ca at 2.54 Å and 2 Ba at 2.69 and 2.85 Å"}, "shortest_distances_of_other_pairs_Å": {"Ca–Cu": 3.58, "Ca–Ca": 3.61, "Cu–Cu": 3.67, "Ba–Cu": 3.82, "Ba–Ba": 3.99}, "lowest_mixture_of_other_formulas": [{"formula": "Ba2CuF6", "space_group": "Cmce", "share_of_atoms": 0.5, "formation_energy_eV_per_atom": -3.458, "structure_is_from": "the Materials Project"}, {"formula": "CaCuF4", "space_group": "I4/mcm", "share_of_atoms": 0.333, "formation_energy_eV_per_atom": -3.088, "structure_is_from": "the Materials Project"}, {"formula": "CaF2", "space_group": "Fm-3m", "share_of_atoms": 0.167, "formation_energy_eV_per_atom": -4.259, "structure_is_from": "the Materials Project"}], "energy_above_that_mixture_meV_per_atom": 64}, "structure": {"cell": {"a": 7.216, "b": 7.332, "c": 9.971}, "sites": [["Ba", "4e", 0, 0.25, 0.664], ["Ca", "4c", 0.25, 0.25, 0.25], ["Cu", "4a", 0, 0, 0], ["F", "4e", 0, 0.25, 0.1133], ["F", "4e", 0, 0.25, 0.3916], ["F", "16j", 0.1896, 0.0507, 0.8679]], "relaxed_in": "r²SCAN+U (U = 3 eV on Cu)", "before_relaxation": {"source": "a calculated one from the Alexandria database", "space_group": "Imma", "cell": {"a": 7.255, "b": 7.549, "c": 10.095}, "sites": [["Ba", "4e", 0, 0.25, 0.6625], ["Ca", "4c", 0.25, 0.25, 0.25], ["Cu", "4a", 0, 0, 0], ["F", "4e", 0, 0.25, 0.1163], ["F", "4e", 0, 0.25, 0.393], ["F", "16j", 0.1902, 0.0509, 0.8679]]}}, "notes_on_the_results": {"notes": ["Through its 9 F, Ba shares faces with 2 Ba, edges with 4 Ca and 2 Cu, and corners with 2 Ca and 4 Cu. Through its 8 F, Ca shares edges with 4 Ba, 2 Ca and 4 Cu, and corners with 2 Ba. Through its 6 F, Cu shares edges with 2 Ba and 4 Ca, and corners with 4 Ba and 2 Cu (Cu–F–Cu 117°).", "Occupations of the d shells' natural orbitals, out of 1 for each spin, with U = 3 eV on Cu: Cu, majority 1.00 × 2, 0.99 × 3 and minority 1.00 × 3, 0.99, 0.21.", "The electrons with a U may settle in several states, and this is the lowest that a search found in this cell.", "The band gap is indirect, from Γ to the zone-boundary point k = (0, 0.5, 0.5). The least direct gap lies at a point near k = (0, 0, 0.33). Here k is in the reciprocal axes of the conventional cell."]}, "run_times": {"relaxation_and_ground_state": ["The learned potential PET-MAD, first guess at the structure, which DFT may not use (18 atoms): 13 s on 4 vCPUs (Intel Xeon).", "r²SCAN+U single point, 9 runs (18 atoms): from 12 s (48 k-points, light settings) to 27 s (4×4×4 k-mesh, spin-polarised, light settings) on 4 vCPUs (AMD EPYC), summing to 3.2 min.", "r²SCAN+U single point, 9 runs (spin-polarised): from 14 s (18 atoms, 144 k-points) to 31 s (72 atoms, 12 k-points, light settings) on 16 vCPUs (AMD EPYC), summing to 2.9 min.", "r²SCAN+U search for the lowest filling of the orbitals, 2 runs (18 atoms, 2×2×2 k-mesh, spin-polarised, light settings): 18 s to 2.2 min each on 4 vCPUs (AMD EPYC).", "r²SCAN+U relaxation (18 atoms, 48 k-points, spin-polarised, 6 steps): 16 s on 16 vCPUs (AMD EPYC).", "r²SCAN+U single point with band energies, 2 runs (18 atoms, 144 k-points, spin-polarised): 25 s (bands at 55 k-points) and 31 s (bands at 79 k-points) on 16 vCPUs (AMD EPYC).", "Together these used 89 vCPU-minutes."]}}